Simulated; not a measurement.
{"formula": "NbPt2Cu", "space_group": "Pmmn", "property": "optical response and colour of a metal", "method": {"name": "r²SCAN", "program": "dft", "known_error": "In our tests on 21 metals, its reflectance near 633 nm missed the measured one by 4 percentage points in the median, but by 19 to 28 in copper, TiN and AuAl₂, and in an earlier test by 38 in VN."}, "notes": ["The spectrum is that of independent particles, without local fields or spin–orbit coupling. The free electrons' damping isn't calculated, but taken as 0.1 eV. The transitions between bands are smeared by 0.1 eV, and their lifetimes, which would smooth peaks and dips, are left out.", "A reflectance is a flat surface's at normal incidence, and the colour is that of its mirror reflection in daylight. They and ε are means over polarisations. The film is free-standing and has that mean ε, and the sunlight is AM1.5G. The sphere is far smaller than the wavelength, and a value for a range is a mean over photon energy. The dip is the lowest clear local minimum from 390 to 750 nm, and its place is only rough.", "r²SCAN puts the filled d bands of Cu too high, so any transitions from them begin too low, in a true metal by some tenths of an eV.", "The lowest plasmon is taken as the first energy at which ε₁ rises through zero with an ε₂ under 2, or under 5 if that zero is sharp. The strongest peak of energy loss can lie far higher. Over 8 eV ε₁ often grazes zero, so the plasmon can be many eV wide, and another zero could have counted. Its energy hasn't been tested against measurement."], "structure": {"origin_choice": 2, "cell": {"a": 4.558, "b": 5.495, "c": 4.748}, "sites": [["Nb", "2a", 0.25, 0.25, 0.1594], ["Pt", "4e", 0.25, 0.5014, 0.6809], ["Cu", "2b", 0.25, 0.75, 0.1788]], "relaxed_in": "r²SCAN", "starting_structure": "a calculated one from the Open Quantum Materials Database"}, "values": {"unscreened_plasma_energy_of_free_electrons_eV": 4.06, "least_unscreened_plasma_energy_over_polarisations_eV": 3.78, "polarisation_of_plasmon_and_onset": "along b", "lowest_plasmon_eV": 13.44, "interband_onset_eV": null, "reflectance_percent": {"450 nm": 53, "550 nm": 56, "633 nm": 55, "650 nm": 55}, "permittivity_at_633_nm": {"ε1": 10, "ε2": 28}, "dip_in_reflectance": {"wavelength_nm": 420, "reflectance_percent": 52}, "interband_ε2": {"0.5 eV": 36, "0.75 eV": 19, "1 eV": 19, "1.25 eV": 30, "1.5 eV": 30, "2 eV": 28, "3 eV": 22, "5 eV": 11}, "colour_CIELAB": {"L*": 79, "a*": -2, "b*": 2, "C*": 3}, "sunlight_absorbed_by_an_opaque_piece_percent": 44, "daylight_through_a_10_nm_film_percent": 15, "width_of_hyperbolic_range_eV": 0.0, "absorption_of_a_small_sphere_in_water_um2_per_um3": {"400 to 700 nm": 9.4, "700 to 1350 nm": 3.4}, "mean_interband_ε2_from_800_to_2500_nm": 25}, "ground_state": {"method": "r²SCAN", "program": "dft", "energy_above_hull_meV_per_atom": 0, "magnetic_order": "none"}, "notes_on_the_results": {"notes": ["The free electrons' plasma energy is 4.06 eV (4.0 along a, 4.3 along b and 3.8 along c). The plasmon is given for light polarised along b, where the crystal conducts best. That polarisation's ε₁ first rises through zero at 0.86 eV, but with an ε₂ of 21 that is too damped to count as a plasmon. The lowest zero that is sharp, or has little loss, is the plasmon at 13.44 eV.", "Up to 8 eV, the mean ε₂ of the transitions between bands has a local peak of 32 at 1.4 eV. For light polarised along b, the ε₂ of the transitions between bands is already over 1 at 0.3 eV, the lowest energy that is looked at, so no onset is given. A clear window, in which it stays under 1 just above the plasmon, is looked for only where the plasmon lies under 5 eV.", "The absorption of a small sphere of it in water has no strong, clear peak between 0.5 and 5 eV, but rises to 49 μm² per μm³ by 5 eV. The sphere's plasmon needs ε₁ near −3.5 and a small ε₂.", "From 3.25 eV to 3.95 eV, ε₁ is negative for one polarisation and positive for another, and that is the widest of several such stretches. But to count as hyperbolic it has to be larger in size than ε₂ in both, and no such range is 0.05 eV wide. Within that stretch it comes nearest at 3.64 eV, where ε is 6.8 + 26i along a, −7.1 + 26i along b and 1.2 + 18i along c."]}, "run_times": {"this_property": ["r²SCAN single point with independent-particle optics (8 atoms, 490 k-points, 245-point k-mesh for the optics, 137 bands, k·p interpolation between the k-points): 77 s on 4 vCPUs (AMD EPYC)."]}}